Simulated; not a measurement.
{"formula": "Li3BaMnN3", "space_group": "R-3", "property": "Bader charges", "method": {"name": "r²SCAN, with Bader's analysis of the density", "program": "our DFT code", "known_error": "In our tests on over 100 crystals, our DFT code's and VASP's mean charges of an element differed by 0.01 e in the median, and by about 0.3 e at most, in perchlorates, where our DFT code's match a calculation with all the electrons."}, "notes": ["A Bader charge is not an oxidation state: in a salt it's usually smaller, and in an alloy it also counts how the atoms share the space.", "Our own script averages the atoms' charges, and gives any maximum of the density on a bond between two like atoms of a non-metal or metalloid to those atoms.", "The remaining notes are on the crystal's structure and ground state.", "r²SCAN can choose the wrong magnetic order, or give one to a crystal that really has none."], "caution": "The crystal's structure or ground state is in some doubt; see the notes after the results.", "values": {"mean_charges_e": {"Li": 0.87, "Ba": 1.38, "Mn": 1.17, "N": -1.71}, "mean_basin_volumes_Å3": {"Li": 3.2, "Ba": 23.3, "Mn": 11.7, "N": 18.8}}, "structure": {"cell": {"a": 5.95, "c": 19.782}, "sites": [["Li", "18f", 0.0288, 0.3948, 0.3675], ["Ba", "6c", 0, 0, 0.1607], ["Mn", "6c", 0, 0, 0.4288], ["N", "18f", 0.0063, 0.2882, 0.5946]], "relaxed_in": "r²SCAN", "starting_structure": "a calculated one, made by putting other elements into a structure from the Materials Project or the Crystallography Open Database and relaxing it with the learned potential PET-OMat"}, "ground_state": {"method": "r²SCAN", "program": "our DFT code", "energy_above_hull_meV_per_atom": 25, "magnetic_order": "antiferromagnetic"}, "notes_on_the_results": {"notes": ["The remaining notes are on the crystal's structure and ground state.", "Without a U, the gap in r²SCAN of a compound with moments on an open d shell can be several times too narrow."]}, "run_times": {"this_property": ["Our DFT code, r²SCAN single point with Bader charges (32 atoms, 100 k-points, spin-polarised): 39 s on 16 vCPUs (Intel Xeon)."]}}